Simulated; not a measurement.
{"formula": "CrRhSbO6", "space_group": "P4_2nm", "property": "Bader charges", "method": {"name": "r²SCAN+U (U = 1 eV on Cr), with Bader's analysis of the density", "program": "our DFT code", "known_error": "In our tests on over 100 crystals, our DFT code's and VASP's mean charges of an element differed by 0.01 e in the median, and by about 0.3 e at most, in perchlorates, where our DFT code's match a calculation with all the electrons."}, "notes": ["A Bader charge is not an oxidation state: in a salt it's usually smaller, and in an alloy it also counts how the atoms share the space.", "Our own script averages the atoms' charges, and gives any maximum of the density on a bond between two like atoms of a non-metal or metalloid to those atoms.", "The values leave out spin–orbit coupling.", "The remaining notes are on the crystal's structure and ground state.", "The magnetic orders were compared without spin–orbit coupling, which is strong on Rh, and can change which is lowest.", "r²SCAN+U can choose the wrong magnetic order, or give one to a crystal that really has none."], "caution": "The crystal's structure or ground state is in some doubt; see the notes after the results.", "structure": {"cell": {"a": 4.557, "c": 9.227}, "sites": [["Cr", "2a", 0, 0, 0], ["Rh", "2a", 0, 0, 0.3339], ["Sb", "2a", 0, 0, 0.6668], ["O", "4c", 0.1927, 0.1927, 0.1641], ["O", "4c", 0.1962, 0.1962, 0.5011], ["O", "4c", 0.1945, 0.1945, 0.8354]], "relaxed_in": "r²SCAN+U (U = 1 eV on Cr)", "starting_structure": "a calculated one from the Alexandria database"}, "values": {"mean_charges_e": {"Cr": 1.98, "Rh": 1.68, "Sb": 3.07, "O": -1.12}, "mean_basin_volumes_Å3": {"Cr": 7.5, "Rh": 10.9, "Sb": 9.0, "O": 11.4}}, "ground_state": {"method": "r²SCAN+U", "program": "our DFT code", "energy_above_hull_meV_per_atom": 24, "magnetic_order": "ferrimagnetic"}, "notes_on_the_results": {"notes": ["The remaining notes are on the crystal's structure and ground state.", "The crystal has moments on Rh, which has no U, and in our tests on such compounds so narrow a gap in r²SCAN+U was typically a seventh of HSE06's."]}, "run_times": {"this_property": ["Our DFT code, r²SCAN+U single point with Bader charges (18 atoms, 196 k-points, spin-polarised): 38 s on 4 vCPUs (AMD EPYC)."]}}